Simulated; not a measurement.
{"formula": "Ba2GeBr6", "space_group": "P2_1/c", "property": "effective masses", "method": {"name": "r²SCAN+rVV10 without spin–orbit coupling or phonons, as the bare bands' conductivity masses, averaged over each edge's carriers at 300 K", "program": "The DFT code and BoltzTraP2 26.3.1", "known_error": "In our tests against HSE06 with spin–orbit coupling, r²SCAN's mean masses were 8% off for the electrons of 12 semiconductors and 13% off for the holes of nine, which were mostly too light."}, "notes": ["A carrier's mass is the harmonic mean over directions.", "The distance to the next band is the least at one k-point, among the states within 0.1 eV of the edge.", "Coordinates of k are in the reciprocal axes of the conventional cell.", "The remaining notes are on the crystal's structure and ground state.", "The gap of a halide in r²SCAN+rVV10 is typically 25 to 35% too narrow, by our tests."], "values": {"electron_mass_mₑ": 1.2, "electron_masses_by_direction_mₑ": {"along b": 0.8, "at 6° from the normal to the ab plane": 1.1, "at 6° from a": 2.7}, "electron_density_of_states_mass_mₑ": 1.2, "effective_density_of_conduction_states_at_300_K_per_cm3": 3.3e+19, "conduction_bottom_at": "zone-boundary point k = (0.5, 0, 0)", "distance_to_the_next_conduction_band_eV": 0.08, "hole_mass_mₑ": 1.8, "hole_masses_by_direction_mₑ": {"at 6° from c": 1.3, "at 6° from the normal to the bc plane": 2.2, "along b": 2.5}, "hole_density_of_states_mass_mₑ": 1.7, "effective_density_of_valence_states_at_300_K_per_cm3": 5.5e+19, "valence_top_at": "Γ", "distance_to_the_next_valence_band_eV": 0.22}, "structure": {"cell": {"a": 6.889, "b": 8.454, "c": 12.114, "beta": 123.19}, "sites": [["Ba", "4e", 0.2892, 0.1102, 0.7429], ["Ge", "2a", 0, 0, 0], ["Br", "4e", 0.1648, 0.0246, 0.2652], ["Br", "4e", 0.2067, 0.6981, 0.0526], ["Br", "4e", 0.3919, 0.1689, 0.0524]], "relaxed_in": "r²SCAN+rVV10", "starting_structure": "a calculated one from the Alexandria database"}, "ground_state": {"method": "r²SCAN+rVV10", "program": "dft", "energy_above_hull_meV_per_atom": 12, "magnetic_order": "none"}, "run_times": {"this_property": ["r²SCAN+rVV10 single point with band energies, 5 runs (18 atoms, 24 k-points): from 13 s (bands at 33 k-points) to 63 s (bands at 320 k-points) on 16 vCPUs (Intel Xeon), summing to 3.5 min.", "BoltzTraP2, band interpolation and Boltzmann transport (18 atoms, 4 bands, 484 irreducible k-points): 4 s on 4 vCPUs (AMD EPYC).", "Together these used 55 vCPU-minutes."]}}